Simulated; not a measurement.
{"formula": "CsGaHP3O10", "space_group": "P2/c", "property": "spin–orbit splittings at the band edges", "method": {"name": "r²SCAN with spin–orbit coupling", "program": "dft", "known_error": "In our tests on 11 semiconductors with no atom heavier than tellurium, r²SCAN's split-off energies were typically 5% under the measured ones (in Carrier and Wei, arXiv:cond-mat/0403409), while its gaps are usually too narrow, and its spin splittings have had only one test against measurement (Sakano et al., arXiv:1205.3005)."}, "notes": ["The bands, and so the gap, were made self-consistent with spin–orbit coupling, with no atom moved.", "The crystal has an inversion, which with time reversal keeps every level twofold, so no band's spins are split.", "The remaining notes are on the crystal's structure and ground state.", "The gap in r²SCAN is typically 20 to 30% too narrow, by our tests."], "values": {"r²SCAN_gap_without_the_coupling_eV": 5.86, "r²SCAN_gap_with_the_coupling_eV": 5.86, "valence_top_at": "Γ", "conduction_bottom_at": "Γ", "valence_spin_splitting_meV": 0, "valence_spin_splitting_coefficient_α_eV_Å": 0, "conduction_spin_splitting_meV": 0, "conduction_spin_splitting_coefficient_α_eV_Å": 0}, "structure": {"cell": {"a": 8.82, "b": 4.989, "c": 11.838, "beta": 117.06}, "sites": [["Cs", "2e", 0, 0.4893, 0.25], ["Ga", "2b", 0.5, 0.5, 0], ["H", "2a", 0, 0, 0], ["P", "2f", 0.5, 0.2609, 0.25], ["P", "4g", 0.2771, 0.0003, 0.0058], ["O", "4g", 0.0868, 0.0569, 0.9506], ["O", "4g", 0.3081, 0.2948, 0.496], ["O", "4g", 0.3552, 0.185, 0.9455], ["O", "4g", 0.3563, 0.0659, 0.1559], ["O", "4g", 0.4226, 0.4146, 0.3195]], "relaxed_in": "r²SCAN", "starting_structure": "a measured one from the Crystallography Open Database"}, "ground_state": {"method": "r²SCAN", "program": "dft", "energy_above_hull_meV_per_atom": 0, "magnetic_order": "none"}, "notes_on_the_results": {"notes": ["Without the coupling, neither edge is a threefold level that lies clear of the other bands, so no split-off energy is given."]}, "run_times": {"this_property": ["r²SCAN+SOC single point with band energies (32 atoms, 24 k-points, with a search for the band edges over many further k-points): 25 s on 16 vCPUs (AMD EPYC)."]}}